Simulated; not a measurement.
{"formula": "NaTl2RhF6", "space_group": "Fm-3m", "property": "Bader charges", "method": {"name": "r²SCAN, with Bader's analysis of the density", "program": "our DFT code", "known_error": "In our tests on over 100 crystals, our DFT code's and VASP's mean charges of an element differed by 0.01 e in the median, and by about 0.3 e at most, in perchlorates, where our DFT code's match a calculation with all the electrons."}, "notes": ["A Bader charge is not an oxidation state: in a salt it's usually smaller, and in an alloy it also counts how the atoms share the space.", "Our own script averages the atoms' charges, and gives any maximum of the density on a bond between two like atoms of a non-metal or metalloid to those atoms.", "The values leave out spin–orbit coupling.", "The remaining notes are on the crystal's structure and ground state.", "In our tests on compounds of Rh, Ir, Pd, Pt or Au with oxygen or a halogen, the gap in r²SCAN was typically 30 to 50% narrower than HSE06's, which may itself be too wide.", "With spin–orbit coupling a gap in r²SCAN is usually too narrow, so it needn't be nearer the real one than the gap without."], "structure": {"cell": {"a": 8.484}, "sites": [["Na", "4a", 0, 0, 0], ["Tl", "8c", 0.25, 0.25, 0.25], ["Rh", "4b", 0.5, 0.5, 0.5], ["F", "24e", 0.2657, 0, 0]], "relaxed_in": "r²SCAN", "starting_structure": "a measured one from the Crystallography Open Database"}, "values": {"mean_charges_e": {"Na": 0.91, "Tl": 0.89, "Rh": 1.65, "F": -0.72}, "mean_basin_volumes_Å3": {"Na": 7.6, "Tl": 26.3, "Rh": 11.4, "F": 13.5}}, "ground_state": {"method": "r²SCAN", "program": "our DFT code", "energy_above_hull_meV_per_atom": 0, "magnetic_order": "none"}, "run_times": {"this_property": ["Our DFT code, r²SCAN single point with Bader charges (10 atoms, 7×7×7 k-mesh): 7 s on 4 vCPUs (AMD EPYC)."]}}